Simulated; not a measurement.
{"formula": "Rb2Hg3Sn2S8", "space_group": "P2_1/c", "property": "band gap", "method": {"name": "HSE06, without phonons or spin–orbit coupling, but for the values that name the coupling", "program": "dft", "known_error": "In our tests on 150 semiconductors to which it gave 1 to 4 eV, HSE06 missed the measured gap by 0.3 eV on average, and was up to about 1 eV too narrow in ionic ones."}, "notes": ["The change that spin–orbit coupling makes to the gap is from HSE06 made self-consistent with it."], "values": {"band_gap_eV": 2.74, "gap_type": "direct", "valence_top_at": "Γ", "conduction_bottom_at": "Γ", "least_direct_gap_eV": 2.74, "band_gap_with_spin_orbit_eV": 2.73, "least_direct_gap_with_spin_orbit_eV": 2.73}, "measured": ["Measured on Rb2Hg3Sn2S8 (monoclinic): band gap 2.4 eV."], "structure": {"cell": {"a": 10.151, "b": 6.551, "c": 13.314, "beta": 96.74}, "sites": [["Rb", "4e", 0.2296, 0.154, 0.3109], ["Hg", "2a", 0, 0, 0], ["Hg", "4e", 0.5008, 0.7111, 0.3897], ["Sn", "4e", 0.2791, 0.6883, 0.081], ["S", "4e", 0.0729, 0.7024, 0.6415], ["S", "4e", 0.2664, 0.6818, 0.4105], ["S", "4e", 0.27, 0.1787, 0.5743], ["S", "4e", 0.4645, 0.6747, 0.6812]], "relaxed_in": "r²SCAN+rVV10", "starting_structure": "a calculated one from the Materials Project"}, "ground_state": {"method": "r²SCAN+rVV10", "program": "dft", "energy_above_hull_meV_per_atom": 8, "band_gap_eV": 2.09, "band_gap_with_spin_orbit_eV": 2.08, "magnetic_order": "none"}, "run_times": {"this_property": ["HSE06 single point with band energies, 2 runs (30 atoms): 35 s (9 k-points, bands at 1 k-point) and 54 s (12 k-points, bands at 7 k-points) on 32 vCPUs (AMD EPYC).", "HSE06+SOC single point with band energies (30 atoms, 9 k-points, bands at 1 k-point): 2.6 min on 32 vCPUs (AMD EPYC).", "Together these used 2.2 vCPU-hours."]}}